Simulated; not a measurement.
{"formula": "La4TiSn8", "space_group": "Pmm2", "property": "relaxed structure and formation energy", "method": {"name": "r²SCAN", "program": "dft", "known_error": "On alloys and other crystals with few anions or none in our tests, it missed measured formation enthalpies by 0.05 eV per atom and volumes by 1.5% on average. Its competing phases and elements may have used any of our builds. Put on one zero, their energies agreed within 0.13 meV per atom in nine of ten, but about one magnetic run in fifty ended in another state."}, "notes": ["A learned potential took the relaxation's first steps, and DFT finished it. No distortion of lower symmetry was looked for, except any that an order of spins or orbitals brings, so the crystal may be unstable against one.", "The values with spin–orbit coupling rest on a further run, with no atom moved and the spins started along c. All the others leave it out.", "The hull is built from a list of measured and predicted phases of these elements, in the same method. Most of those were relaxed by a learned potential and then loosely by DFT, which in a few left the potential's cell as it was.", "In our tests the cohesive energies of 22 transition metals missed by 0.4 eV per atom on average, and a compound carries its elements' errors in proportion.", "The states at the Fermi level are averaged over about 0.1 eV.", "A label such as La1 counts that element's sites, in the structure's order.", "Our list of phases has no other structure of this formula, so none was compared.", "r²SCAN puts grey tin, the reference for Sn, about 0.1 eV per atom too far below white tin, the metal (against the real difference in Mehl et al., arXiv:2010.07168). So a metal's formation energy can be about 0.1 eV too high for each Sn atom, as our fit to measured intermetallics also finds, with a wide scatter. That changes its energy above the hull only where elemental Sn is a competing phase.", "r²SCAN can give a metal moments that are too large, or that the real one lacks, and can choose the wrong order."], "caution": "Some of these results are doubtful; see the notes after them.", "values": {"formation_energy_eV_per_atom": -0.645, "energy_above_hull_meV_per_atom": 77, "cohesive_energy_eV_per_atom": 4.22, "band_gap_eV": 0.0, "states_at_fermi_level_per_eV_per_atom": 0.51, "unenhanced_sommerfeld_coefficient_mJ_per_K2_per_mol_of_atoms": 1.19, "density_g_per_cm3": 6.8, "volume_Å3_per_atom": 29.16, "magnetic_order": "antiferromagnetic", "kind_of_order_is_decided_in_this_method": false, "net_moment_μB_per_formula_unit": 0.0, "formation_energy_with_spin_orbit_eV_per_atom": -0.648, "band_gap_with_spin_orbit_eV": 0.0, "states_at_fermi_level_with_spin_orbit_per_eV_per_atom": 0.51, "dimensions_of_bonding": 3, "is_polar": true, "nearest_neighbours_Å": {"Ti–Sn": 2.7, "Sn–Sn": 2.95, "La–Sn": 3.29}, "neighbours": {"La1 and La2": "10 Sn at 3.29 to 3.66 Å", "La3": "10 Sn at 3.34 to 3.61 Å", "La4": "10 Sn at 3.49 to 3.96 Å and 4 Ti at 3.54 Å", "Ti": "5 Sn (1 at 2.70, 2 at 2.73 and 2 at 2.76 Å) and 4 La at 3.54 Å", "Sn1 and Sn8": "4 Sn at 3.25 Å and 4 La at 3.42 to 3.47 Å", "Sn2": "1 Ti at 2.70 Å, 2 Sn at 2.95 Å and 6 La (4 at 3.49 and 2 at 3.50 Å)", "Sn3 and Sn7": "2 Sn at 2.96 Å (99° apart) and 6 La at 3.34 to 3.66 Å", "Sn4": "2 Ti at 2.76 Å (116° apart), 4 Sn at 3.25 Å and 4 La (2 at 3.43 and 2 at 3.66 Å)", "Sn5": "2 Sn at 2.95 Å (99° apart) and 6 La (4 at 3.32 and 2 at 3.96 Å) [2 more Sn at 3.89 Å]", "Sn6": "2 Ti at 2.73 Å (110° apart), 4 Sn at 3.25 Å and 4 La (2 at 3.29 and 2 at 3.80 Å)"}, "lowest_mixture_of_other_formulas": [{"formula": "La3Sn5", "space_group": "Fdd2", "share_of_atoms": 0.615, "formation_energy_eV_per_atom": -0.801, "structure_is_by_analogy": true}, {"formula": "LaTiSn3", "space_group": "P6_3/mmc", "share_of_atoms": 0.385, "formation_energy_eV_per_atom": -0.595, "structure_is_by_analogy": true}], "energy_above_that_mixture_meV_per_atom": 77}, "structure": {"cell": {"a": 4.493, "b": 4.68, "c": 18.03}, "sites": [["La", "1a", 0, 0, 0], ["La", "1b", 0, 0.5, 0.4855], ["La", "1c", 0.5, 0, 0.2007], ["La", "1d", 0.5, 0.5, 0.7006], ["Ti", "1a", 0, 0, 0.7798], ["Sn", "1a", 0, 0, 0.3473], ["Sn", "1a", 0, 0, 0.6298], ["Sn", "1b", 0, 0.5, 0.1558], ["Sn", "1b", 0, 0.5, 0.8612], ["Sn", "1c", 0.5, 0, 0.5236], ["Sn", "1c", 0.5, 0, 0.8663], ["Sn", "1d", 0.5, 0.5, 0.0485], ["Sn", "1d", 0.5, 0.5, 0.3395]], "relaxed_in": "r²SCAN", "before_relaxation": {"source": "a calculated one from the Alexandria database", "space_group": "Pmm2", "cell": {"a": 4.534, "b": 4.702, "c": 17.602}, "sites": [["La", "1a", 0, 0, 0], ["La", "1b", 0, 0.5, 0.4824], ["La", "1c", 0.5, 0, 0.1949], ["La", "1d", 0.5, 0.5, 0.6972], ["Ti", "1a", 0, 0, 0.777], ["Sn", "1a", 0, 0, 0.3423], ["Sn", "1a", 0, 0, 0.6238], ["Sn", "1b", 0, 0.5, 0.1582], ["Sn", "1b", 0, 0.5, 0.8604], ["Sn", "1c", 0.5, 0, 0.51], ["Sn", "1c", 0.5, 0, 0.8642], ["Sn", "1d", 0.5, 0.5, 0.0421], ["Sn", "1d", 0.5, 0.5, 0.3355]]}}, "notes_on_the_results": {"notes": ["The formation energy is relative to double hcp La, ω-Ti (lower in r²SCAN than its usual form) and grey Sn.", "The magnetic order is undecided, since the lowest states are too close to rank with confidence."]}, "run_times": {"relaxation_and_ground_state": ["The learned potential PET-MAD, first guess at the structure, which DFT may not use (13 atoms): 9 s on 4 vCPUs (AMD EPYC).", "r²SCAN single point, 4 runs (13 atoms): from 49 s (80 k-points, light settings) to 1.9 min (24 k-points, spin-polarised) on 4 vCPUs (Intel Xeon), summing to 6.2 min.", "r²SCAN single point, 15 runs (spin-polarised): from 12 s (13 atoms, 96 k-points, light settings) to 2.8 min (52 atoms, 40 k-points, light settings) on 16 vCPUs, summing to 12 min.", "r²SCAN relaxation, 3 runs (spin-polarised): from 40 s (13 atoms, 112 k-points, 6 steps) to 5.7 min (26 atoms, 128 k-points, 6 steps) on 16 vCPUs, summing to 8.7 min.", "r²SCAN single point with band energies (26 atoms, 128 k-points, bands at 105 k-points, spin-polarised): 10 min on 16 vCPUs (Intel Xeon).", "r²SCAN single point with density of states (26 atoms, 36 k-points, 288-point k-mesh for the density of states, spin-polarised): 3.0 min on 16 vCPUs (Intel Xeon).", "r²SCAN+SOC single point with density of states (26 atoms, 36 k-points, 288-point k-mesh for the density of states): 4.4 min on 16 vCPUs (AMD EPYC).", "Together these used 11 vCPU-hours."]}}